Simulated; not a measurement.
{"title": "A matched pair for the selective deposition of Mo: MoCl₅, with BuSH as the inhibitor, on Mo(110) and on ZnO", "precursor": "MoCl₅ [molybdenum pentachloride]", "inhibitor": "BuSH [butanethiol]", "co-reactant": "H₂ [hydrogen]", "series": ["Selective deposition: MoCl₅ [molybdenum pentachloride], after BuSH [butanethiol], on two surfaces. The first is bare Mo(110), and the second is each member in turn"], "method": "Plane-wave PAW DFT, on periodic slabs. Learned potentials quenched any glass and proposed the poses and paths, and r²SCAN+rVV10 refined the lowest, so it gives the structures, bond lengths and charges. The other functionals' energies are single points on those structures, with hybrids only where the slab has a gap. A lower pose or path may exist, and only a few sorts of first reaction were searched. On a layer those were up to three sorts at what is left of the surface, and one attack on the inhibitor.", "known_errors": "Such calculations failed our test of whether they predict a measured selectivity. A kinetic rule, which we fixed beforehand, turned their energies into a call of growth on one surface, on the other, or with no selectivity. It was right for 22 of 50 published cases (44%), where always saying “no selectivity” is right for 25. Of the 25 selective cases it got 6 and had 3 backwards, and it called 9 of the other 25 selective. Where all the functionals agreed it was right for 19 of 38. On 24 further cases it got 11, as does that same guess. This tests the slabs, the energies and that rule together, and says nothing of any one energy's accuracy. The simpler comparisons of rates that are given here weren't tested themselves, and neither they nor the methods' agreement should be read as a forecast of whether or where a film grows. Each surface is one small, ideal patch, which is taken to stay as it is. A rate is that of the most reactive site that was found, however scarce, so a face with few such sites can seem as reactive as one with many. Steps, grain boundaries, dirt, later reactions, the precursor's decomposition in the gas and the growth of nuclei are left out, so a ratio of first steps' rates isn't a film's selectivity. This method's transition states missed our check against measurements: r²SCAN+rVV10 put 18 of 19, mostly of small molecules on silicon and metals, lower against the gas than experiments do, and was off by 0.38 eV on average (76% of their mean size, or 3.7 decades in a rate at 250 °C), and rev-vdW-DF2 by 0.30 eV (59%). A second check judged r²SCAN+rVV10's mean errors by pass marks that we fixed beforehand. Its measurements are mostly of small molecules, and its desorptions mostly of weakly bound ones, near 200 K. The 55 free-energy barriers to desorption from metals were 22% off, mostly too high, which passes, but is no better than guessing one value for all (rev-vdW-DF2 was 30% off, mostly too low, and misses). Without Au and Ag r²SCAN+rVV10's error is 32%, which would miss. The 31 on bare oxides and graphite were 18% off, which passes (rev-vdW-DF2 was 29% off, and misses). The 20 prefactors of desorption were 1.5 decades off, mostly too high, which only just passes, but is no better than guessing one value for all. The 16 free-energy barriers to a first reaction on metals were 26% off, mostly too low, which misses (rev-vdW-DF2 was 26% off, mostly too low, and misses). The 14 free-energy barriers to a layer's decomposition on metals were 51% off, mostly too high, which misses, and is no better than guessing one value for all (rev-vdW-DF2 was 50% off, and misses). The worst was four times too high, in a perfect layer that left its fragments no free site, and 3 more layers gave no value. The 10 chances that a precursor reacts at a collision were 4.2 decades off, too high in 8, which misses, and is no better than guessing one value for all (rev-vdW-DF2 was 4.0 decades off, too high in 8, and misses). About half of those references are our estimates from the dose that saturates a face, whereas the calculation is for its best site. The 12 chances that H₂ or CH₄ reacts at a collision with a metal were 1.6 decades off, too high in 12, which passes (rev-vdW-DF2 was 1.0 decades off, too high in 10, and passes). The 43 full layers' densities were 27% off, which misses. On metals the outcome was right for 42 of 43 molecules that react on heating, and 18 of 27 that leave whole, which misses. Another 5 of its slowest cases hadn't ended. No rate was checked for a precursor of Mo, Ru or Hf, on a native oxide, or for any precursor on a layer.", "definitions": "Energies are electronic ones, in eV, with no zero-point term. A binding energy, a top and a reaction energy count from the surface and the molecule apart, and are negative where they lie lower. A reaction's top is its highest saddle, or what stands in for one, and its products may lie higher still. Its barrier is that top above the whole molecule's bound state, as it's given. No barrier was searched between that state and the gas or a path's start, so the desorption barrier is taken as the binding's size. A reaction's values are those of the site where its path was followed, and its product may lie lower at another. A table of the fastest reaction's rates takes each method's own fastest at each temperature. But on a layer each reaction's way in from the gas was followed too, and gives the top where it's the harder step. A layer's loss counts from the intact layer, with any co-reactant apart. It's that of one of the better-held molecules, so a weaker one may go sooner, and the last ones later. A method that has no value for it is given r²SCAN+rVV10's in the fates. Those and the uptakes are a freshly dosed layer's, before any co-reactant. A star marks what is bound to the surface, and ·H a molecule or ligand that has taken up a hydrogen.", "rates": {"about": "Rates are by transition-state theory, from each named method's energies on r²SCAN+rVV10's structures, with a value for each temperature. The spread is the range of the methods' logarithms. rev-vdW-DF2 and optB88-vdW are close kin, so their agreement shows little. Gases are ideal, with their translation, rigid rotation, symmetry number and spin. Calculated vibrations are r²SCAN+rVV10's harmonic ones, of the whole molecule and of the surface's light atoms that it engages. A small imaginary one counts as real, and any under 50 cm⁻¹ is raised to that. Vibrations from the clean face are r²SCAN+rVV10's harmonic ones for the same sort of state without the inhibitor, so they leave out any entropy that crowding takes. Estimated vibrations come from a rule of ours, which turns a gas's rigid motions into soft vibrations and is fitted to calculated ones, so their prefactors are only typical ones. On 919 calculated states, most of them outside that fit, it misses the free energy's thermal part by 12% on average (about 13-fold in a rate at 280 °C), and by far more with bulky ligands, so it's shifted to match a like calculated state where there is one. Every site is taken to cover 0.2 nm², to match the calculated one, to ignore its neighbours and to trap each molecule that strikes it while it's empty. Desorption follows from that by detailed balance. “At once” marks a constant over kT/h, about 10¹³ s⁻¹, where this theory fails and no spread is given. A reaction's rate is how fast an unreacted site is converted for good, if that were its only reaction. A product can fall back until its by-product leaves, or until a further step uses it up, which is assumed to take a second. Only the time that a site spends unreacted is counted, unless a reaction's note says otherwise, so a rate can exceed that step's. A reaction with no barrier, whose product lies below the bound molecule, is taken straight from the gas, with no wait as that molecule, so its rate is an upper limit. A layer's group that leaves as a molecule counts as lost only once it's in the gas. An H atom that splits off an arriving molecule on a metal is assumed not to return. The rate includes the wait for a molecule, so it can't exceed the collisions, and methods that all reach that limit may still differ on the barrier. Tunnelling, other conformers and a weakly bound molecule's free gliding are left out, so the spread isn't the whole error. These are single steps on an ideal face, and not rates of growth.", "celsius": [250, 400, 550], "pressures_Pa": {"precursor": 10, "inhibitor": 100, "co-reactant": 100}}, "surfaces": {"Mo(110)": {"is": "bare Mo(110)", "work_function_eV": {"r²SCAN+rVV10": 4.74}}, "ZnO": {"is": "hydroxylated wurtzite ZnO(0001), with 5.6 bridging OH per nm²", "note": "The slab is undoped, so the field of the crystal's spontaneous polarisation isn't screened by carriers.", "slab's_band_edges_from_the_vacuum_eV": {"r²SCAN+rVV10": {"highest_filled": -4.23, "lowest_empty": -2.67}, "HSE06-D3(BJ)": {"highest_filled": -4.99, "lowest_empty": -2.13}}}}, "precursor_on_the_clean_surfaces": {"Mo(110)": {"cell": "1.12 nm², 64 atoms before the gas, 3×3 k-points and 510 eV", "doubts": ["Some of these results are doubtful; see the notes after them."], "whole_molecule": {"held_by": "4 bonds between its Mo and the face's Mo and 8 bonds between its Cl and the face's Mo", "shortest_distances_Å": {"its Mo to the face's Mo": 2.58, "its Cl to the face's Mo": 2.41}, "its_most_stretched_bond": "Mo–Cl, by 16%", "bader_charge_of_the_bound_molecule_e": -1.8, "binding_energy_eV": {"r²SCAN+rVV10": -6.78, "rev-vdW-DF2": -6.31, "optB88-vdW": -6.23, "spread": "0.55 eV (8%)"}, "vibrations": "calculated", "desorption": {"log10_prefactor_per_second_at_400_C": 17.4, "log10_rate_constant_per_second": {"r²SCAN+rVV10": [-46.6, -32.3, -23.3], "rev-vdW-DF2": [-42.0, -28.8, -20.4], "optB88-vdW": [-41.3, -28.2, -19.9], "spread": [4.1, 3.4]}}}, "fastest_reaction_by_r²SCAN+rVV10_at_400_C": {"equation": "MoCl₅ → MoCl₄* + Cl*", "doubts": ["Some of these results are doubtful; see the notes after them."], "sort": "scission of its Mo–Cl bond", "bader_charge_of_the_gas's_atoms_at_its_end_e": -2.19, "reaction_energy_eV": {"r²SCAN+rVV10": -7.56, "rev-vdW-DF2": -6.98, "optB88-vdW": -6.85, "spread": "0.71 eV (9%)"}, "vibrations": "calculated", "notes_on_the_results": {"doubts": ["No barrier was found on the path to its product, so its rate is an upper limit."]}}, "notes_on_the_results": {"doubts": ["The search for poses also met a reacted state (MoCl₅ → MoCl₃* + Cl* + Cl*) at about -7.7 eV in r²SCAN+rVV10, below the bound molecule and every product on the surface that is given. No path to it is given, so the molecule may be held more firmly than these values and rates suggest."]}}, "ZnO": {"cell": "1.08 nm², 114 atoms before the gas, 1×1 k-points and 540 eV", "doubts": ["Some of these results are doubtful; see the notes after them."], "whole_molecule": {"held_by": "1 bond between its Mo and the face's O, 2 bonds between its Cl and the face's Zn and 1 hydrogen bond between its Cl and the face's H", "shortest_distances_Å": {"its Mo to the face's O": 1.72, "its Cl to the face's Zn": 2.31, "its Cl to the face's H": 2.28}, "its_most_stretched_bond": "Mo–Cl, by 16%", "bader_charge_of_the_bound_molecule_e": -0.58, "binding_energy_eV": {"r²SCAN+rVV10": -4.81, "rev-vdW-DF2": -4.34, "optB88-vdW": -4.54, "HSE06-D3(BJ)": -5.26, "ωB97M-V": -5.01, "spread": "0.92 eV (19%)"}, "vibrations": "calculated", "desorption": {"log10_prefactor_per_second_at_400_C": 17.7, "log10_rate_constant_per_second": {"r²SCAN+rVV10": [-27.2, -17.2, -10.8], "rev-vdW-DF2": [-22.6, -13.6, -7.9], "optB88-vdW": [-24.5, -15.1, -9.1], "HSE06-D3(BJ)": [-31.5, -20.5, -13.6], "ωB97M-V": [-29.1, -18.6, -12.0], "spread": [8.9, 6.9, 5.7]}}}, "fastest_reaction_by_r²SCAN+rVV10_at_400_C": {"equation": "MoCl₅ → MoCl₃* + Cl* + Cl*, in which further bonds part too", "doubts": ["Some of these results are doubtful; see the notes after them."], "sort": "scission of its Mo–Cl bond", "lengths_at_its_top_Å": {"Mo–Cl, parting": 3.53, "Mo–O, forming": 5.42, "Cl–Zn, forming": 4.51}, "bader_charge_of_the_gas's_atoms_at_its_end_e": -0.8, "reaction_energy_eV": {"r²SCAN+rVV10": -5.96, "rev-vdW-DF2": -5.32, "optB88-vdW": -5.52, "HSE06-D3(BJ)": -6.46, "spread": "1.14 eV (19%)"}, "vibrations": "calculated", "log10_prefactor_per_second_at_400_C": 13.2, "notes_on_the_results": {"doubts": ["Bonds other than its own changed too, and the energies include that.", "A path with a saddle 0.39 eV lower was passed over, for its poorer product or its other stages.", "Its reaction energy is that of a lower form of the product, to which no way was calculated."]}}, "other_reactions": [{"equation": "O–H* + MoCl₅ → O–MoCl₄* + HCl", "doubts": ["Some of these results are doubtful; see the notes after them."], "r²SCAN+rVV10": {"reaction_energy_with_the_by_product_in_the_gas_eV": -2.87}, "notes_on_the_results": {"doubts": ["A stretch of its way has no located saddle, and a higher one may lie there.", "Its saddle is very loose, or another motion's."]}}], "notes_on_the_results": {"doubts": ["The face has rearranged under the bound molecule, in that 7 of its Zn–O and 1 of its O–H bonds parted. The binding includes that, and no barrier to it was searched for."]}}}, "inhibitor_on_the_clean_surfaces": {"Mo(110)": {"cell": "1.12 nm², 64 atoms before the gas, 3×3 k-points and 510 eV", "whole_molecule": {"held_by": "2 bonds between its S and the face's Mo", "shortest_distances_Å": {"its S to the face's Mo": 2.42}, "bader_charge_of_the_bound_molecule_e": -0.24, "binding_energy_eV": {"r²SCAN+rVV10": -2.05, "rev-vdW-DF2": -1.85, "optB88-vdW": -1.84, "spread": "0.21 eV (10%)"}, "vibrations": "calculated", "desorption": {"log10_prefactor_per_second_at_400_C": 17.8, "log10_rate_constant_per_second": {"r²SCAN+rVV10": [-0.9, 3.3, 5.9], "rev-vdW-DF2": [1.0, 4.8, 7.1], "optB88-vdW": [1.1, 4.9, 7.2], "spread": [2.0, 1.6, 1.3]}}}, "fastest_reaction_by_r²SCAN+rVV10_at_400_C": {"equation": "BuSH → C₄H₉S* + H*", "sort": "a reaction in which its S–H bond parts", "lengths_at_its_top_Å": {"S–H, parting": 1.41}, "bader_charge_of_the_gas's_atoms_at_its_end_e": -1.1, "reaction_energy_eV": {"r²SCAN+rVV10": -3.77, "rev-vdW-DF2": -3.44, "optB88-vdW": -3.4, "spread": "0.37 eV (10%)"}, "vibrations": "calculated and estimated", "log10_prefactor_per_second_at_400_C": 12.4}, "other_reactions": [{"equation": "BuSH → SBu* + H*, by S–H scission", "r²SCAN+rVV10": {"reaction_energy_eV": -3.78}}, {"equation": "BuSH → C₄H₉S* + H*, by C–H scission", "r²SCAN+rVV10": {"reaction_energy_eV": -2.39}}]}, "ZnO": {"cell": "1.08 nm², 114 atoms before the gas, 1×1 k-points and 540 eV", "doubts": ["Some of these results are doubtful; see the notes after them."], "whole_molecule": {"held_by": "1 bond between its S and the face's Zn", "shortest_distances_Å": {"its S to the face's Zn": 2.54}, "bader_charge_of_the_bound_molecule_e": 0.05, "binding_energy_eV": {"r²SCAN+rVV10": -0.95, "rev-vdW-DF2": -0.64, "optB88-vdW": -0.86, "HSE06-D3(BJ)": -0.9, "ωB97M-V": -0.86, "spread": "0.31 eV (33%)"}, "vibrations": "calculated", "desorption": {"log10_prefactor_per_second_at_400_C": 17.0, "log10_rate_constant_per_second": {"r²SCAN+rVV10": [9.1, 10.9, 12.0], "rev-vdW-DF2": [12.1, "at once", "at once"], "optB88-vdW": [10.0, 11.6, 12.6], "HSE06-D3(BJ)": [9.6, 11.3, 12.3], "ωB97M-V": [10.0, 11.6, 12.5], "spread": [3.0, null, null]}}}, "fastest_reaction_by_r²SCAN+rVV10_at_400_C": {"equation": "OH* + BuSH → SBu* + H₂O", "doubts": ["Some of these results are doubtful; see the notes after them."], "sort": "condensation of its S–H with the face's O–H group", "reaction_energy_with_the_by_product_in_the_gas_eV": {"r²SCAN+rVV10": -0.77, "rev-vdW-DF2": -0.61, "optB88-vdW": -0.72, "HSE06-D3(BJ)": -0.95, "ωB97M-V": -0.75, "spread": "0.34 eV (44%)"}, "the_same_with_the_product_settled_to_a_lower_form_which_the_rates_do_not_use_eV": {"r²SCAN+rVV10": -0.98, "rev-vdW-DF2": -0.83, "optB88-vdW": -0.94, "HSE06-D3(BJ)": -1.18, "ωB97M-V": -0.95, "spread": "0.35 eV (36%)"}, "desorption_barrier_of_the_by_product_eV": {"r²SCAN+rVV10": 1.27, "rev-vdW-DF2": 1.18, "optB88-vdW": 1.22, "HSE06-D3(BJ)": 1.24, "ωB97M-V": 1.18, "spread": "0.09 eV (7%)"}, "vibrations": "calculated and estimated", "notes_on_the_results": {"doubts": ["No barrier was found on the path to its product, so its rate is an upper limit."]}}, "other_reactions": [{"equation": "BuSH → SBu* + H*, by S–H scission", "r²SCAN+rVV10": {"reaction_energy_eV": -2.05}, "notes_on_the_results": {"doubts": ["No barrier was found.", "At 400 °C its product mostly falls back."]}}], "notes_on_the_results": {"doubts": ["The face has rearranged under the bound molecule, in that 4 of its Zn–O bonds parted. The binding includes that, and no barrier to it was searched for."]}}}, "inhibitor_layers": {"Mo(110)": {"form": "a layer of C₄H₉S from BuSH, held by S–Mo bonds (BuSH → C₄H₉S* + ½ H₂)", "molecules_in_the_cell": 9, "molecules_per_nm2": 5.9, "height_Å": 7.8, "bonds_to_the_face": {"S–Mo": {"for_each_molecule": 3.0, "mean_Å": 2.52}}, "share_of_the_face_hidden_from_above": 1.0, "widest_opening_from_above_Å": 0.0, "widest_opening_with_one_missing_Å": 0.5, "loss_by_heat": {"equation": "C₄H₉S* → C₄H₉* + S*", "doubts": ["Some of these results are doubtful; see the notes after them."], "reaction_energy_eV": {"r²SCAN+rVV10": -0.21, "rev-vdW-DF2": -0.24, "optB88-vdW": -0.14, "spread": "0.10 eV (48%)"}, "vibrations": "calculated and estimated", "notes_on_the_results": {"doubts": ["By r²SCAN+rVV10 at 400 °C its product mostly falls back, so its rate of crossing is an upper limit on its decomposing by this path.", "In C₄H₉S* → C₄H₉* + S* nothing was followed to the gas. Its products were reached by no joined path, and may still lie far above their lowest places. So the molecule may decompose nearly as fast as it crosses that top.", "Its reaction energy is that of a lower form of the product, to which no way was calculated.", "The layer is crowded, in that its weakest molecule gains 0.7 eV less than a lone one in r²SCAN+rVV10. Any one molecule's loss can relieve that, so a fast loss may only thin the layer."]}}, "loss_by_H₂": {"equation": "C₄H₉S* + H₂ → BuSH + H*", "doubts": ["Some of these results are doubtful; see the notes after them."], "reaction_energy_with_the_by_product_in_the_gas_eV": {"r²SCAN+rVV10": 1.88, "rev-vdW-DF2": 1.78, "optB88-vdW": 2.0, "spread": "0.22 eV (12%)"}, "vibrations": "calculated", "log10_rate_per_molecule_per_second": {"r²SCAN+rVV10": [-10.2, -4.6, -2.1], "rev-vdW-DF2": [-7.8, -3.8, -1.6], "optB88-vdW": [-9.7, -5.4, -2.9], "spread": [2.4, 1.6, 1.3]}, "notes_on_the_results": {"doubts": ["Its saddle is that of one stage of the reaction, and wasn't joined to the reactants and the product, so a higher one may lie on the way.", "The saddle relaxes back to a split H₂, whose energy is known only in r²SCAN+rVV10. The other methods' rates shift that by their median difference in 35 like losses on this face.", "This is of H₂'s binding. No bound state of the whole molecule was found.", "The layer is crowded, in that its weakest molecule gains 0.7 eV less than a lone one in r²SCAN+rVV10. Any one molecule's loss can relieve that, so a fast loss may only thin the layer."]}}}, "ZnO": {"form": "a layer of C₄H₉S from BuSH, held by S–Zn bonds, in place of some of the face's OH (BuSH + OH* → C₄H₉S* + H₂O)", "molecules_in_the_cell": 8, "molecules_per_nm2": 5.5, "height_Å": 6.4, "bonds_to_the_face": {"S–Zn": {"for_each_molecule": 2.0, "mean_Å": 2.4}}, "share_of_the_face_hidden_from_above": 0.99, "widest_opening_from_above_Å": 0.4, "widest_opening_with_one_missing_Å": 2.3, "loss_by_heat": {"equation": "C₄H₉S* → C₄H₈ + SH*", "reaction_energy_with_the_by_product_in_the_gas_eV": {"r²SCAN+rVV10": 1.39, "rev-vdW-DF2": 1.3, "optB88-vdW": 1.49, "HSE06-D3(BJ)": 1.44, "ωB97M-V": 1.44, "spread": "0.19 eV (14%)"}, "vibrations": "calculated"}}}, "precursor_on_a_full_layer": {"Mo(110)": {"note": "These take the layer as given, though r²SCAN+rVV10 doesn't show it to stay at 250 or 400 or 550 °C.", "cell": "1.54 nm², with 214 atoms in the slab and its layer, 2×2 k-points and a cutoff of 510 eV", "doubts": ["Some of these results are doubtful; see the notes after them."], "whole_molecule": {"held_by": "the charge that it has traded with the surface, with no bond or hydrogen bond, going by distances", "shortest_distances_Å": {"its Mo to an inhibitor's H": 2.75}, "height_of_its_Mo_above_the_undisturbed_layer's_highest_heavy_atom_Å": 2.9, "bader_charge_of_the_bound_molecule_e": -0.74, "binding_energy_eV": {"r²SCAN+rVV10": -1.75, "rev-vdW-DF2": -1.33, "optB88-vdW": -1.53, "spread": "0.42 eV (24%)"}, "vibrations": "estimated", "desorption": {"log10_prefactor_per_second_at_400_C": 16.8, "log10_rate_constant_per_second": {"r²SCAN+rVV10": [1.4, 4.8, 7.0], "rev-vdW-DF2": [5.4, 8.0, 9.6], "optB88-vdW": [3.5, 6.5, 8.4], "spread": [4.0, 3.2, 2.6]}}}, "notes_on_the_results": {"doubts": ["The whole precursor binds more strongly once it has entered between the inhibitors, which is listed as a reaction.", "The bound precursor is partly or wholly an ion, with no bond to the face or the layer. Such ions repel, so this binding holds only for about one to a cell, and doesn't show that they would fill the sites. No hybrid checked that transfer of charge, which semilocal functionals tend to overstate."]}}, "ZnO": {"cell": "1.44 nm², with 248 atoms in the slab and its layer, 1×1 k-points and a cutoff of 540 eV", "not_searched": ["The clean face's reaction O–H* + MoCl₅ → O–MoCl₄* + HCl wasn't searched here."], "whole_molecule": {"held_by": "no bond or hydrogen bond, going by distances", "shortest_distances_Å": {"its Cl to an inhibitor's H": 2.87}, "height_of_its_Mo_above_the_undisturbed_layer's_highest_heavy_atom_Å": 2.9, "bader_charge_of_the_bound_molecule_e": -0.21, "binding_energy_eV": {"r²SCAN+rVV10": -0.47, "rev-vdW-DF2": -0.39, "optB88-vdW": -0.59, "HSE06-D3(BJ)": -0.37, "spread": "0.22 eV (47%)"}, "vibrations": "estimated", "desorption": {"log10_rate_constant_per_second": {"r²SCAN+rVV10": ["at once", "at once", "at once"], "rev-vdW-DF2": ["at once", "at once", "at once"], "optB88-vdW": [12.2, "at once", "at once"], "HSE06-D3(BJ)": ["at once", "at once", "at once"]}}}}}, "precursor_on_a_layer_with_one_molecule_missing": {"Mo(110)": {"note": "These take the layer as given, though r²SCAN+rVV10 doesn't show it to stay at 250 or 400 or 550 °C.", "cell": "1.54 nm², with 200 atoms in the slab and its layer, 2×2 k-points and a cutoff of 510 eV", "doubts": ["Some of these results are doubtful; see the notes after them."], "not_searched": ["The products of scission of its Mo–Cl bond didn't keep their bonds as DFT relaxed them."], "whole_molecule": {"held_by": "the charge that it has traded with the surface, with no bond or hydrogen bond, going by distances", "shortest_distances_Å": {"its Cl to an inhibitor's H": 2.59}, "height_of_its_Mo_above_the_undisturbed_layer's_highest_heavy_atom_Å": 1.5, "bader_charge_of_the_bound_molecule_e": -0.89, "binding_energy_eV": {"r²SCAN+rVV10": -2.23, "rev-vdW-DF2": -1.7, "optB88-vdW": -1.92, "spread": "0.53 eV (24%)"}, "vibrations": "estimated", "desorption": {"log10_prefactor_per_second_at_400_C": 16.8, "log10_rate_constant_per_second": {"r²SCAN+rVV10": [-3.3, 1.2, 4.1], "rev-vdW-DF2": [1.8, 5.2, 7.3], "optB88-vdW": [-0.2, 3.6, 6.0], "spread": [5.1, 4.0, 3.2]}}}, "fastest_reaction_by_r²SCAN+rVV10_at_400_C": {"doubts": ["Some of these results are doubtful; see the notes after them."], "sort": "an attack at the S that anchors the inhibitor, with a ligand going to the face's Mo", "vibrations": "estimated", "log10_prefactor_per_second_at_400_C": 12.2, "notes_on_the_results": {"doubts": ["A constrained structure stands in for its transition state, so its rate is rough.", "Its top is a structure with the whole precursor held where its way in between the inhibitors was hardest in the learned potential. That top, and so the barrier, are those of getting in between the inhibitors, and not of the change in bonds.", "The surface without what leaves was built afresh from the undisturbed layer, which gave a lower form than the search's own. No path to that form was searched.", "Other bonds changed too, or an inhibitor was pushed up, and the energies include that."]}}, "notes_on_the_results": {"doubts": ["The whole precursor binds more strongly once it has entered between the inhibitors, which is listed as a reaction.", "The bound precursor is partly or wholly an ion, with no bond to the face or the layer. Such ions repel, so this binding holds only for about one to a cell, and doesn't show that they would fill the sites. No hybrid checked that transfer of charge, which semilocal functionals tend to overstate."]}}, "ZnO": {"cell": "1.44 nm², with 236 atoms in the slab and its layer, 1×1 k-points and a cutoff of 540 eV", "doubts": ["Some of these results are doubtful; see the notes after them."], "not_searched": ["The clean face's reaction O–H* + MoCl₅ → O–MoCl₄* + HCl wasn't searched here."], "whole_molecule": {"held_by": "bonding of its Mo to the face's O and bonding of its Cl to the face's Zn", "shortest_distances_Å": {"its Cl to the face's Zn": 2.39, "its Mo to the face's O": 1.88}, "height_of_its_Mo_above_the_undisturbed_layer's_highest_heavy_atom_Å": -3.6, "bader_charge_of_the_bound_molecule_e": -0.48, "binding_energy_eV": {"r²SCAN+rVV10": -2.06, "rev-vdW-DF2": -1.67, "optB88-vdW": -1.95, "HSE06-D3(BJ)": -2.23, "spread": "0.56 eV (27%)"}, "vibrations": "estimated", "desorption": {"log10_prefactor_per_second_at_400_C": 17.7, "log10_rate_constant_per_second": {"r²SCAN+rVV10": [-1.1, 3.1, 5.7], "rev-vdW-DF2": [2.6, 6.0, 8.1], "optB88-vdW": [-0.1, 3.9, 6.4], "HSE06-D3(BJ)": [-2.8, 1.8, 4.7], "spread": [5.4, 4.2, 3.4]}}}, "fastest_reaction_by_r²SCAN+rVV10_at_400_C": {"equation": "MoCl₅ → MoCl₄* + Cl*", "doubts": ["Some of these results are doubtful; see the notes after them."], "sort": "scission of its Mo–Cl bond", "vibrations": "from the clean face and estimated", "notes_on_the_results": {"doubts": ["A constrained structure stands in for its transition state, so its rate is rough. By r²SCAN+rVV10 at 400 °C its product mostly falls back, so its rate rests on the assumed further step, and would be higher if that is quicker.", "No top was located before its product, and none is given. A constrained structure beyond that product stands in for one in its rates, which would be about the same without it.", "Other bonds changed too, or an inhibitor was pushed up, and the energies include that."]}}, "notes_on_the_results": {"doubts": ["Other bonds changed too, or an inhibitor was pushed up, and the energies include that.", "D3's coefficients for Mo switch near these structures, by a step of about 0.11 eV for each such atom, so HSE06-D3(BJ)'s values are less sure."]}}}, "comparison": {"about": "These are calculated steps on ideal slabs, and no forecast of whether or where a film grows, even where the methods agree. A rule that we built on such steps called 22 of 50 published cases of selective deposition rightly (44%), where always saying “no selectivity” gets 25. What follows comes from the same states as the rates above. The precursor's uptake is how often an empty site gains it for at least a second. Where the bound molecule stays that long, every collision is assumed to count, less any that a calculated saddle before that state turns back. Otherwise it's the collisions times the chance of its likeliest reaction that leaves its central atom there. It has a range where a product can fall back or carry that atom off, or where the whole molecule, if it ignored its neighbours, would fill most sites but leaves within a second, as the further step that uses that state up takes a second or no time. Where r²SCAN+rVV10 has a by-product leave within that second, its calculated exit is the further step, and gives no range. By our own criterion the inhibitor stays where a lone molecule takes the layer's form within 100 s at 100 Pa, and then can't return to the gas within a second. A form that loses an H to a metal, or an acidic one to a bare metallic nitride's N or a metal's adsorbed O (whose hop to the metal is assumed), stays instead unless it's over 0.2 eV uphill in free energy, with that H adsorbed or gone as H₂ at 0.1 Pa, and always where we lack the H's energy. The layer is then taken to be complete, unless heat removes one of its molecules, or takes one over the top of a scission on a metal (other than a β hydrogen's), within a second, which may only thin it, and the precursor then has no rate. Nor has it where a form that wouldn't last crosses such a top, or loses one of two fragments other than H, sooner than it returns to the gas. Otherwise, where no form stays the surface is taken to be clean, though a few molecules may still break there, and where only another form does, whose layer wasn't calculated, the precursor has no rate. A layer is full by our own cut-off on what a further molecule gains, and a missing molecule's site is as it was before the inhibitor came. Further bonds, cross-links and reactions of a molecule's leftover ligands are left out, and only a few sorts of loss were searched. A form that has given off a by-product is assumed not to return, though on a hydroxylated oxide it might, by taking a neighbouring OH's proton.", "the_inhibitor's_fate": {"Mo(110)": {"r²SCAN+rVV10": ["thins or decomposes", "thins or decomposes", "thins or decomposes"], "rev-vdW-DF2": ["thins or decomposes", "thins or decomposes", "thins or decomposes"], "optB88-vdW": ["thins or decomposes", "thins or decomposes", "thins or decomposes"]}, "ZnO": {"r²SCAN+rVV10": ["stays", "stays", "stays"], "rev-vdW-DF2": ["stays", "stays", "stays"], "optB88-vdW": ["stays", "stays", "stays"], "HSE06-D3(BJ)": ["stays", "stays", "stays"], "ωB97M-V": ["stays", "stays", "stays"]}}, "log10_of_the_precursor's_uptake_on_Mo(110)_over_that_on_ZnO": {"without the inhibitor": {"r²SCAN+rVV10": [0.0, 0.0, 0.0], "rev-vdW-DF2": [0.0, 0.0, 0.0], "optB88-vdW": [0.0, 0.0, 0.0], "spread": [0.0, 0.0, 0.0]}}, "at_400_C": {"without the inhibitor": "By r²SCAN+rVV10, on Mo(110) the precursor binds by 6.8 eV and stays, and is assumed to be taken up at every collision, which is an upper limit, as any barrier on its way in is left out. On ZnO the precursor binds by 4.8 eV and stays, and is assumed to be taken up at every collision, which is an upper limit, as any barrier on its way in is left out. On ZnO the face has to rearrange to reach its bound state. Its calculated uptake is within tenfold on the two by all 3 methods. It's over 1 s⁻¹ on both by all 3 methods."}}, "run_times": {"about": "Measured hours of all the calculations that this pair draws on, most of which other records share. A card is a GPU.", "programs": ["dft", "dft", "PET-MAD-S 1.6.0", "dft-python", "simple-dftd3 1.7"], "r²SCAN+rVV10": {"core_hours": 2314.53}, "rev-vdW-DF2": {"core_hours": 323.58}, "optB88-vdW": {"core_hours": 283.84}, "HSE06-D3(BJ)": {"core_hours": 140.68, "card_hours": 0.01}, "ωB97M-V": {"core_hours": 102.88, "card_hours": 0.01}, "searches, and other runs": {"core_hours": 896.9, "card_hours": 0.39}}}